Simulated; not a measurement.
{"material": "amorphous Ge₅Te₆₆Se₂₉", "family": "selector and phase-change alloys", "design": {"base": "Te", "second": "Se", "second_percent": 29, "third": "Ge", "third_percent": 5, "fourth": null, "fourth_percent": 0}, "nominal_atomic_percent": {"Ge": 5.0, "Se": 29.0, "Te": 66.0}, "method": "One cell of this glass, which learned potentials quenched from the melt and DFT then relaxed. One cell's values scatter about the glass's. The melts were cooled under a load, which was chosen to bring six trial glasses near their measured densities. So fast a quench leaves more disorder than a real glass has, and the composition may really crystallise or unmix. VASP then calculated the cells in r²SCAN+rVV10 at one k-point, without spin. A cell counts as relaxed if no force is over 0.15 eV/Å. A learned potential proposes how the ions follow a strain or a field, and directions in which it slides are pinned. That can leave one cell's modulus a fifth too high. The moduli are Voigt's averages, an upper bound. Neighbours are counted within 0.4 Å of the sum of their covalent radii but not across four-membered rings, and their means are over the atoms. The mean bond length averages each kind of bond's median. The formation energy is from the elements' crystals and molecules, whose runs had their own cutoff and k-meshes, with no correction. The electrons' responses are plain r²SCAN's. The spectrum is of independent electrons on a finer mesh, with the empty bands raised by HSE06's shift. Tauc's line is fitted where α is 100,000 to 400,000 per cm. The index is at 1550 nm, from that spectrum alone. The index leaves out the defects' absorption, below the Tauc gap or under 0.25 eV in r²SCAN. A nearly gapless cell's index can be a fifth from the others'.", "check_against_measurements": {"summary": "Against measurements on chalcogenide films and glasses, this method's mean error, and its root-mean-square error in a change, were: density 3% low and 4% (32 cases, and 1 with no value); Young's modulus 14% low and 20% (32 cases); index 7% high and 11% (18 cases); dielectric constant κ 4% high and 24% (8 cases, and 2 with no value); Tauc gap 22% low and 29% (27 cases). Over amorphous materials of all sorts, they were 1% high and 2% for 50 bond lengths, and 1% high and 13% for 53 coordination numbers. Between like materials the Tauc gap did no better than predicting no change. There were too few cases to judge dielectric constant κ. No formation energy or thermal conductivity was compared.", "properties": {"density": {"bar": "met", "least_change_taken_as_resolved": "10%"}, "Young's modulus": {"bar": "missed, with an error in a change of 20%, against a bar of 13% and 44% for predicting no change", "least_change_taken_as_resolved": "22%"}, "refractive index": {"bar": "missed, with an error in a change of 11%, against a bar of 3.5% and 22% for predicting no change", "least_change_taken_as_resolved": "13%"}, "mean bond length": {"bar": "missed, with an error in a change of 2.7% among films, against a bar of 2% and 22% for predicting no change", "least_change_taken_as_resolved": "4%"}, "mean coordination number": {"bar": "missed, with an error in a change of 13% (15% among films), against a bar of 10% and 69% for predicting no change", "least_change_taken_as_resolved": "17%"}}, "failed": {"Tauc gap, between like materials": "an error in a change of 29%, against a bar of 9% and 24% for predicting no change"}}, "atoms_in_the_cell": {"Ge": 5, "Se": 29, "Te": 66}, "density_g_per_cm3": 5.3, "youngs_modulus_gpa": 17.767, "mean_coordination": 2.28, "mean_bond_length_angstrom": 2.677, "formation_energy_ev_per_atom": 0.079, "bulk_modulus_gpa": 14.137, "shear_modulus_gpa": 6.884, "failures": [], "structure_from_the_learned_potential": {"cubic_cell_side_angstrom": 15.031, "positions_angstrom": {"Ge": [[14.367, 5.017, 11.026], [6.25, 5.618, 8.465], [14.831, 11.445, 10.041], [8.678, 7.804, 9.768], [8.67, 1.792, 11.995]], "Se": [[4.568, 13.06, 2.296], [14.912, 1.011, 12.294], [10.498, 0.28, 12.069], [9.409, 4.055, 11.952], [13.065, 3.343, 10.029], [14.341, 11.663, 12.374], [7.302, 5.015, 12.315], [4.881, 14.647, 9.77], [1.523, 9.883, 9.623], [9.733, 7.581, 11.93], [13.098, 5.786, 12.861], [0.395, 13.665, 9.462], [8.709, 10.842, 12.512], [7.92, 7.924, 14.992], [10.852, 5.125, 5.2], [8.618, 5.772, 8.529], [9.921, 10.536, 0.848], [14.898, 6.706, 9.449], [14.84, 14.075, 14.843], [7.568, 1.418, 5.477], [9.436, 9.501, 8.258], [5.948, 11.413, 7.924], [2.336, 7.035, 12.551], [2.887, 13.765, 0.857], [7.245, 1.294, 13.811], [0.154, 12.86, 6.42], [12.995, 10.616, 8.817], [12.388, 8.199, 3.246], [1.752, 4.805, 4.258]], "Te": [[4.325, 1.081, 12.471], [4.132, 3.238, 14.308], [6.397, 4.574, 2.092], [4.151, 6.917, 14.345], [6.367, 8.592, 10.708], [10.25, 8.184, 6.209], [1.91, 4.462, 11.557], [5.345, 0.266, 5.964], [3.982, 1.644, 3.895], [13.296, 14.594, 10.643], [3.779, 12.608, 8.947], [6.032, 1.48, 1.966], [11.5, 12.773, 8.744], [12.232, 8.152, 12.068], [7.649, 10.974, 3.973], [10.29, 11.151, 4.901], [3.053, 4.164, 7.959], [10.77, 15.002, 0.119], [13.119, 0.704, 7.214], [0.637, 13.137, 2.009], [8.074, 0.028, 3.363], [11.161, 2.687, 4.351], [11.897, 3.742, 1.687], [7.903, 4.884, 4.437], [4.962, 10.131, 14.364], [10.793, 2.013, 7.348], [14.362, 1.649, 4.731], [2.397, 13.268, 5.262], [0.402, 6.657, 0.793], [5.101, 7.962, 8.37], [9.698, 2.513, 0.466], [3.291, 10.966, 11.24], [12.583, 7.003, 8.399], [7.948, 13.223, 13.317], [7.545, 1.553, 9.641], [13.24, 5.279, 6.269], [8.851, 14.061, 9.679], [10.469, 13.918, 4.95], [6.256, 7.552, 1.86], [12.079, 14.735, 2.754], [4.435, 10.508, 2.232], [0.952, 2.273, 2.017], [8.018, 12.219, 1.317], [13.727, 11.487, 4.836], [1.73, 1.161, 6.054], [7.976, 7.872, 4.272], [5.186, 12.717, 13.396], [9.777, 6.216, 0.574], [1.935, 1.469, 10.884], [5.484, 4.201, 6.445], [11.896, 11.793, 14.971], [3.429, 10.454, 5.329], [2.934, 6.03, 1.881], [1.489, 8.736, 4.241], [14.269, 6.302, 3.593], [0.537, 9.303, 12.869], [11.961, 7.903, 0.754], [0.496, 9.447, 0.655], [1.418, 3.361, 14.413], [13.721, 1.344, 0.647], [14.974, 2.597, 8.424], [14.503, 9.187, 6.089], [7.521, 13.279, 7.301], [11.178, 11.404, 12.195], [5.596, 4.201, 10.596], [2.142, 6.286, 6.318]]}}, "structure_relaxed_by_dft": {"cubic_cell_side_angstrom": 15.139, "positions_angstrom": {"Ge": [[14.485, 5.079, 11.308], [6.211, 5.692, 8.473], [14.891, 11.406, 10.062], [8.74, 7.846, 9.767], [8.854, 1.783, 12.231]], "Se": [[4.556, 12.662, 1.652], [0.626, 0.427, 12.456], [10.741, 0.395, 12.401], [9.404, 4.083, 11.91], [13.257, 3.153, 10.729], [14.556, 11.822, 12.424], [7.301, 5.004, 12.371], [5.624, 0.155, 10.364], [1.474, 9.804, 9.764], [9.766, 7.604, 11.938], [13.193, 5.952, 13.084], [0.286, 13.579, 9.249], [8.848, 10.813, 12.638], [7.71, 7.9, 0.078], [11.096, 5.265, 5.27], [8.591, 5.837, 8.466], [9.907, 10.343, 0.871], [14.966, 6.648, 9.577], [14.582, 13.993, 15.138], [7.401, 1.55, 5.3], [9.545, 9.548, 8.287], [6.132, 11.571, 7.798], [2.397, 7.041, 12.529], [2.732, 13.718, 0.577], [7.292, 1.265, 13.899], [1.111, 13.392, 6.204], [12.902, 10.618, 9.033], [12.405, 8.377, 3.114], [1.612, 4.99, 4.189]], "Te": [[4.756, 1.508, 12.536], [4.269, 3.275, 15.05], [6.414, 4.779, 2.511], [4.118, 6.835, 14.381], [6.414, 8.639, 10.658], [10.37, 8.282, 6.196], [1.934, 4.517, 11.705], [5.32, 0.21, 5.976], [3.782, 1.175, 3.862], [13.768, 14.643, 10.899], [3.96, 12.721, 8.532], [5.731, 0.826, 1.82], [11.714, 13.005, 8.833], [12.273, 8.282, 12.214], [7.959, 11.07, 4.204], [10.538, 11.399, 5.149], [2.885, 4.007, 7.691], [10.78, 0.065, 0.173], [13.128, 0.955, 7.332], [0.708, 13.184, 2.13], [8.021, 15.132, 3.351], [11.403, 2.785, 4.269], [12.055, 3.852, 1.683], [8.122, 4.972, 4.765], [4.844, 10.029, 13.839], [10.802, 2.227, 7.481], [14.442, 2.271, 5.045], [2.938, 12.857, 4.449], [0.339, 6.634, 0.692], [5.106, 8.059, 8.323], [9.839, 2.657, 0.517], [3.387, 11.261, 10.791], [12.705, 7.085, 8.495], [7.969, 13.136, 13.484], [7.702, 1.498, 9.82], [13.468, 5.414, 6.35], [9.244, 14.035, 9.756], [10.429, 14.191, 5.162], [6.042, 7.491, 2.051], [12.012, 15.026, 2.993], [3.927, 10.208, 1.378], [0.875, 2.181, 2.094], [8.059, 12.076, 1.485], [14.131, 12.284, 5.206], [1.859, 1.665, 6.467], [8.131, 7.938, 4.54], [5.227, 12.719, 13.167], [9.512, 6.223, 0.681], [2.268, 1.378, 10.801], [5.559, 4.287, 6.382], [11.858, 11.809, 0.146], [3.491, 10.204, 5.168], [2.787, 6.244, 1.953], [1.185, 8.799, 4.339], [14.186, 6.476, 3.564], [0.299, 9.356, 12.922], [11.798, 7.814, 0.658], [14.716, 9.356, 0.513], [1.573, 3.252, 14.675], [13.733, 1.273, 0.711], [14.989, 2.51, 8.927], [14.449, 9.783, 6.28], [7.748, 13.507, 7.432], [11.296, 11.467, 12.439], [5.557, 4.303, 10.623], [2.015, 6.533, 6.201]]}}, "run_times": ["melt and quench on a learned NEP in LAMMPS, and an anneal on PET-MAD-S 1.6, 6 runs (100 atoms): 612 to 1,375 s each on 4 vCPUs (AMD EPYC, Intel Xeon).", "r²SCAN+rVV10 relaxation in VASP, 6 runs (100 atoms): 846 to 2,706 s each on 16 vCPUs (AMD EPYC, Intel Xeon).", "r²SCAN response to a field in VASP (100 atoms): 6,114 s on 16 vCPUs (AMD EPYC).", "r²SCAN+rVV10 force constants in VASP (100 atoms): 733 s on 16 vCPUs (AMD EPYC).", "r²SCAN+rVV10 elastic constants in VASP, 6 runs (100 atoms): 1,316 to 2,977 s each on 16 vCPUs (AMD EPYC, Intel Xeon).", "HSE06 levels in VASP, 4 runs (100 atoms): 194 to 229 s each on 16 vCPUs (AMD EPYC, Intel Xeon).", "r²SCAN optical spectrum in VASP, 4 runs (100 atoms): 864 to 1,712 s each on 16 vCPUs (AMD EPYC, Intel Xeon).", "r²SCAN response to a field in VASP, with no result, 3 runs: 76 to 128 s each on 16 vCPUs (AMD EPYC, Intel Xeon)."]}